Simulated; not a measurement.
{"formula": "Cu10MgO2(PO4)6", "space_group": "P-1", "property": "electric field gradients and quadrupole couplings", "method": {"name": "r²SCAN+U (U = 3 eV on Cu)", "program": "dft", "known_error": "In our tests on 74 crystals, none a known magnet or with a U, 83 quadrupole couplings lay typically 10% from the measured ones, but small ones can be far off, and in four salts with nearly degenerate d orbitals Fe's Mössbauer splittings were mostly 1.6 to 3 times too large."}, "notes": ["The gradients are for atoms at rest. Vzz is the tensor's principal value of largest size. A coupling is the size of eQVzz/h, for the isotope's tabulated quadrupole moment Q (Stone, IAEA, INDC(NDS)-0833, 2021). A site's number counts its element's sites in the structure's order.", "The gradients are those of the magnetic state, whose order, uneven filling of the orbitals or slight distortion can give a site a gradient or an asymmetry that the structure's symmetry forbids. Where it makes a site's atoms differ, the largest is given. An NQR line leaves out the hyperfine field of that order, which would split it.", "The remaining notes are on the crystal's structure and ground state.", "In our tests on ten oxides and oxychlorides of divalent Cu, the gap in r²SCAN with a U missed measured ones by 0.4 eV on average, and was from 1.0 too narrow to 0.4 too wide.", "r²SCAN+U can choose the wrong magnetic order, or give one to a crystal that really has none."], "caution": "Some of these results are doubtful; see the notes after them.", "structure": {"cell": {"a": 6.188, "b": 8.137, "c": 9.779, "alpha": 91.68, "beta": 90.29, "gamma": 91.17}, "sites": [["Cu", "2i", 0.0006, 0.3646, 0.7166], ["Cu", "2i", 0.2499, 0.646, 0.5824], ["Cu", "2i", 0.2541, 0.7122, 0.9547], ["Cu", "2i", 0.2545, 0.927, 0.3911], ["Cu", "2i", 0.4992, 0.6374, 0.2836], ["Mg", "1a", 0, 0, 0], ["P", "2i", 0.2471, 0.3375, 0.3928], ["P", "2i", 0.2476, 0.011, 0.728], ["P", "2i", 0.2509, 0.3599, 0.9905], ["O", "2i", 0.0424, 0.1173, 0.7203], ["O", "2i", 0.0428, 0.3952, 0.3157], ["O", "2i", 0.0521, 0.244, 0.0124], ["O", "2i", 0.2323, 0.5243, 0.07], ["O", "2i", 0.2317, 0.9283, 0.8688], ["O", "2i", 0.2448, 0.4117, 0.5417], ["O", "2i", 0.2467, 0.154, 0.4027], ["O", "2i", 0.25, 0.8832, 0.6097], ["O", "2i", 0.2508, 0.6971, 0.3838], ["O", "2i", 0.2534, 0.4075, 0.8352], ["O", "2i", 0.4446, 0.2606, 0.0274], ["O", "2i", 0.4536, 0.3997, 0.3193], ["O", "2i", 0.4551, 0.1181, 0.7209]], "relaxed_in": "r²SCAN+U (U = 3 eV on Cu)", "starting_structure": "a calculated one from the Materials Project"}, "values": {"sites": {"Cu1": {"Vzz_1e21_V_per_m2": -16.1, "asymmetry": 0.18, "Vzz_axis": "at 88° to its shortest bond (to O)", "isotope": "63Cu", "quadrupole_coupling_size_MHz": 85.8, "highest_NQR_line_MHz": 43.1}, "Cu2": {"Vzz_1e21_V_per_m2": 23.4, "asymmetry": 0.22, "Vzz_axis": "towards a neighbouring O", "isotope": "63Cu", "quadrupole_coupling_size_MHz": 125, "highest_NQR_line_MHz": 62.8}, "Cu3": {"Vzz_1e21_V_per_m2": -11.2, "asymmetry": 0.37, "Vzz_axis": "at 78° to its shortest bond (to O)", "isotope": "63Cu", "quadrupole_coupling_size_MHz": 59.4, "highest_NQR_line_MHz": 30.4}, "Cu4": {"Vzz_1e21_V_per_m2": 16.8, "asymmetry": 0.09, "Vzz_axis": "along b (towards a neighbouring O)", "isotope": "63Cu", "quadrupole_coupling_size_MHz": 89.6, "highest_NQR_line_MHz": 44.8}, "Cu5": {"Vzz_1e21_V_per_m2": -15.2, "asymmetry": 0.08, "Vzz_axis": "at 88° to its shortest bond (to O)", "isotope": "63Cu", "quadrupole_coupling_size_MHz": 80.7, "highest_NQR_line_MHz": 40.4}, "Mg": {"Vzz_1e21_V_per_m2": 5.32, "asymmetry": 0.25, "isotope": "25Mg", "quadrupole_coupling_size_MHz": 25.6, "highest_NQR_line_MHz": 7.59}, "P1": {"Vzz_1e21_V_per_m2": 1.07, "asymmetry": 0.85}, "P2": {"Vzz_1e21_V_per_m2": 1.18, "asymmetry": 0.42}, "P3": {"Vzz_1e21_V_per_m2": 2.57, "asymmetry": 0.91}, "O1": {"Vzz_1e21_V_per_m2": 9.35, "asymmetry": 0.55, "isotope": "17O", "quadrupole_coupling_size_MHz": 5.79, "highest_NQR_line_MHz": 1.65}, "O2": {"Vzz_1e21_V_per_m2": 8.73, "asymmetry": 0.7, "isotope": "17O", "quadrupole_coupling_size_MHz": 5.41, "highest_NQR_line_MHz": 1.5}, "O3": {"Vzz_1e21_V_per_m2": 9.83, "asymmetry": 0.57, "isotope": "17O", "quadrupole_coupling_size_MHz": 6.08, "highest_NQR_line_MHz": 1.73}, "O4": {"Vzz_1e21_V_per_m2": 9.03, "asymmetry": 0.63, "isotope": "17O", "quadrupole_coupling_size_MHz": 5.59, "highest_NQR_line_MHz": 1.57}, "O5": {"Vzz_1e21_V_per_m2": 10.4, "asymmetry": 0.61, "isotope": "17O", "quadrupole_coupling_size_MHz": 6.44, "highest_NQR_line_MHz": 1.82}, "O6": {"Vzz_1e21_V_per_m2": 8.94, "asymmetry": 0.58, "isotope": "17O", "quadrupole_coupling_size_MHz": 5.53, "highest_NQR_line_MHz": 1.57}, "O7": {"Vzz_1e21_V_per_m2": 11.6, "asymmetry": 0.05, "isotope": "17O", "quadrupole_coupling_size_MHz": 7.18, "highest_NQR_line_MHz": 2.15}, "O8": {"Vzz_1e21_V_per_m2": 10.1, "asymmetry": 0.74, "isotope": "17O", "quadrupole_coupling_size_MHz": 6.22, "highest_NQR_line_MHz": 1.72}, "O9": {"Vzz_1e21_V_per_m2": -2.12, "asymmetry": 0.95, "isotope": "17O", "quadrupole_coupling_size_MHz": 1.31, "highest_NQR_line_MHz": 0.349}, "O10": {"Vzz_1e21_V_per_m2": 8.78, "asymmetry": 0.89, "isotope": "17O", "quadrupole_coupling_size_MHz": 5.44, "highest_NQR_line_MHz": 1.46}, "O11": {"Vzz_1e21_V_per_m2": 10.1, "asymmetry": 0.28, "isotope": "17O", "quadrupole_coupling_size_MHz": 6.24, "highest_NQR_line_MHz": 1.84}, "O12": {"Vzz_1e21_V_per_m2": 8.61, "asymmetry": 0.84, "isotope": "17O", "quadrupole_coupling_size_MHz": 5.33, "highest_NQR_line_MHz": 1.45}, "O13": {"Vzz_1e21_V_per_m2": 9.37, "asymmetry": 0.71, "isotope": "17O", "quadrupole_coupling_size_MHz": 5.8, "highest_NQR_line_MHz": 1.61}}}, "ground_state": {"method": "r²SCAN+U", "program": "dft", "energy_above_hull_meV_per_atom": 34, "magnetic_order": "antiferromagnetic"}, "notes_on_the_results": {"notes": ["By Löwdin's projections, Cu1's d orbitals hold 9.26 electrons, and dxy + dx²−y² − (dxz + dyz)/2 − dz² is −0.67, with z along the axis of Vzz; Cu2's d orbitals hold 9.24 electrons, and dxy + dx²−y² − (dxz + dyz)/2 − dz² is +0.70, with z along the axis of Vzz; Cu4's d orbitals hold 9.23 electrons, and dxy + dx²−y² − (dxz + dyz)/2 − dz² is +0.73, with z along the axis of Vzz. These counts move charge from anions to cations, so they compare only between sites with like neighbours, and to about 0.03 electron. A positive imbalance makes Vzz more positive, but uneven p orbitals, which aren't counted, often outweigh it.", "Where the asymmetry is near 1, Vzz's sign and axis say little.", "The remaining notes are on the crystal's structure and ground state.", "The crystal's relaxation began in space group P1 with 43 atoms in the primitive cell, and ended within 0.03 Å of the higher symmetry of space group P-1.", "In rougher runs, whose k-points may differ, another magnetic order lies only 2.8 meV per Cu above the one that is given, and has a gap in r²SCAN+U that is about 0.5 eV narrower.", "The electrons with a U may settle in several states, and this is the lowest that a search found in this cell."]}, "run_times": {"this_property": ["r²SCAN+U single point with electric field gradients (86 atoms, 45 k-points, spin-polarised): 16 min on 16 vCPUs (AMD EPYC).", "r²SCAN+U single point (86 atoms, 45 k-points, spin-polarised): 23 min on 16 vCPUs (AMD EPYC).", "Together these used 10 vCPU-hours."]}}